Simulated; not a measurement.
{"formula": "Ti2TaGe", "space_group": "P4/mmm", "property": "Bader charges", "method": {"name": "r²SCAN, with Bader's analysis of the density", "program": "our DFT code", "known_error": "In our tests on over 100 crystals, our DFT code's and VASP's mean charges of an element differed by 0.01 e in the median, and by about 0.3 e at most, in perchlorates, where our DFT code's match a calculation with all the electrons."}, "notes": ["A Bader charge is not an oxidation state: in a salt it's usually smaller, and in an alloy it also counts how the atoms share the space.", "Our own script averages the atoms' charges, and gives any maximum of the density on a bond between two like atoms of a non-metal or metalloid to those atoms.", "Electrons between the atoms, as in an electride, count as an atom's unless the density has a maximum there.", "The values leave out spin–orbit coupling."], "structure": {"cell": {"a": 3.341, "c": 5.858}, "sites": [["Ti", "2g", 0, 0, 0.2601], ["Ta", "1c", 0.5, 0.5, 0], ["Ge", "1d", 0.5, 0.5, 0.5]], "relaxed_in": "r²SCAN", "starting_structure": "a calculated one from the Alexandria database"}, "values": {"mean_charges_e": {"Ti": 1.01, "Ta": -0.64, "Ge": -1.39}, "mean_basin_volumes_Å3": {"Ti": 11.3, "Ta": 21.7, "Ge": 21.0}}, "ground_state": {"method": "r²SCAN", "program": "our DFT code", "energy_above_hull_meV_per_atom": 117, "magnetic_order": "none"}, "run_times": {"this_property": ["Our DFT code, r²SCAN single point with Bader charges (4 atoms, 3,136 k-points): 34 s on 4 vCPUs (Intel Xeon)."]}}